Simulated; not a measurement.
{"formula": "LiCrGeS3", "space_group": "P2_1/m", "property": "magnetocrystalline anisotropy and orbital moments", "method": {"name": "r²SCAN with spin–orbit coupling, in the projected form, by second variation", "program": "dft", "known_error": "On insulators with first-row d³ or high-spin d⁵ ions in our tests, it missed the measured anisotropy by up to 0.35 meV per magnetic atom. On eight of those in the DFT code, second variation missed by up to 0.13 meV, which was half of that crystal's measured value, and gave the wrong sign for one with a tiny anisotropy. r²SCAN has no unique form for spins that can tilt. On 60 random magnets with small cells, in the DFT code but with older PAW data and coarser k-meshes, the spin–orbit part in its multicollinear form, which we trust less, differed from the projected form's by a median of 21%, and had the other sign for 6. In the projected form, second variation came within 10% of self-consistent runs for 56 of the 58 of those that had both."}, "notes": ["These values belong to the calculated collinear order, which may well not be the real one, and another order would have others.", "In the calculated order, spins are opposed in all of the Cr–Cr pairs at 3.39 Å and in none at 3.53 Å. The real crystal's pattern can be another.", "The anisotropy is for 0 K, and includes the dipolar energy. We haven't tested the orbital moments against measurements.", "An element's sites are numbered as they come in the structure.", "The remaining notes are on the crystal's structure and ground state.", "Without a U, the gap in r²SCAN+rVV10 of a compound with moments on an open d shell can be several times too narrow.", "r²SCAN+rVV10 can choose the wrong magnetic order, or give one to a crystal that really has none."], "caution": "Some of these results are doubtful; see the notes after them.", "values": {"anisotropy_constant_MJ_per_m3": 0.03, "anisotropy_energy_meV_per_magnetic_atom": 0.02, "easy_axis": "b", "hard_axis": "[−0.12 0 1]", "direction_is_clear_of_the_known_error": false, "orbital_moments_μB": {"spins along b": {"Cr": -0.016}, "spins along [1 0 0.16]": {"Cr": -0.016}}}, "structure": {"cell": {"a": 5.995, "b": 3.53, "c": 10.319, "beta": 101.71}, "sites": [["Li", "2e", 0.052, 0.25, 0.1527], ["Cr", "2e", 0.5491, 0.25, 0.1432], ["Ge", "2e", 0.3589, 0.25, 0.5633], ["S", "2e", 0.2527, 0.25, 0.9479], ["S", "2e", 0.6431, 0.25, 0.7606], ["S", "2e", 0.8356, 0.25, 0.3482]], "relaxed_in": "r²SCAN+rVV10", "starting_structure": "a calculated one from the Open Quantum Materials Database"}, "ground_state": {"method": "r²SCAN+rVV10", "program": "dft", "energy_above_hull_meV_per_atom": 17, "magnetic_order": "antiferromagnetic"}, "notes_on_the_results": {"notes": ["Spin–orbit coupling is added to the collinear state by second variation. In r²SCAN the spin moments within atomic spheres are Cr ±2.69, S2 ±0.04 μB. Without spin–orbit coupling, and on a rough k-mesh, the gap is about 1.3 eV.", "The easiest direction comes out as b. Spins along [1 0 0.16] cost 0.0203 meV per magnetic atom more, and along [−0.12 0 1], the hardest, 0.0297. The barrier between the first two is K = 0.0304 MJ/m³. K is less than semilocal functionals usually miss by in an insulator, so which direction is easier isn't settled.", "In meV per magnetic atom, the energy along [1 0 0.16] less that along b is made of +0.0020 from spin–orbit coupling in second variation and +0.0183 from the dipolar fields between the atoms (without a sample's shape). Half the change in each element's spin–orbit energy is Li +0.0000, Cr −0.0008, Ge +0.0021, S +0.0006. That splits what two elements cause together equally between them, and would add up to the first part if second order were exact.", "Orbital moments are means over a site's atoms, projected on orthogonalised (Löwdin) atomic orbitals, in second variation, and positive where parallel to the atom's spin.", "The dipolar part is summed over the spin density of the run without spin–orbit coupling. It leaves out each atom's field on itself, taking an atom to be all the points that lie nearest to it. With touching spheres as the atoms, it would be +0.0182 meV per magnetic atom, in place of +0.0183.", "In its projected form, r²SCAN sees the spin density only along the direction that is being tested, so a tilt of the spins away from that direction has no exchange field.", "The finest k-mesh has 192 points, with a smearing of 0.05 eV. The directions are compared by their free energies at that smearing. The PAW data and the cutoff, of 528 eV, are the defaults of the DFT code."]}, "run_times": {"this_property": ["r²SCAN single point (24 atoms, 24 k-points, spin-polarised): 16 s on 4 vCPUs (Intel Xeon).", "NumPy and SciPy, dipolar sum over the spin density: 16 s on 4 vCPUs (Intel Xeon).", "r²SCAN single point with force-theorem magnetic anisotropy, continued from the converged state, 2 runs (24 atoms, 24 k-points, spin-polarised): 78 s and 3.9 min (192-point k-mesh for the non-self-consistent bands) on 4 vCPUs (Intel Xeon).", "Together these used 23 vCPU-minutes."]}}